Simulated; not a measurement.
{"formula": "GeS", "space_group": "P4_2/mnm", "property": "effective masses", "method": {"name": "r²SCAN without spin–orbit coupling or phonons, as the bare bands' conductivity masses, averaged over each edge's carriers at 300 K", "program": "The DFT code and BoltzTraP2 26.3.1"}, "notes": ["A carrier's mass is the harmonic mean over directions.", "The distance to the next band is the least at one k-point, among the states within 0.1 eV of the edge.", "Spin–orbit coupling splits a degenerate valence top, and can make the holes' density-of-states mass lighter."], "caution": "Some of these results are doubtful; see the notes after them.", "values": {"electron_mass_mₑ": 0.32, "electron_masses_by_direction_mₑ": {"in the ab plane": 0.35, "along c": 0.28}, "electron_density_of_states_mass_mₑ": 0.49, "effective_density_of_conduction_states_at_300_K_per_cm3": 8.7e+18, "conduction_bottom_at": "A", "distance_to_the_next_conduction_band_eV": 0.0, "hole_mass_mₑ": 0.13, "hole_masses_by_direction_mₑ": {"in the ab plane": 0.17, "along c": 0.087}, "hole_density_of_states_mass_mₑ": 0.29, "effective_density_of_valence_states_at_300_K_per_cm3": 3.9e+18, "valence_top_at": "A", "distance_to_the_next_valence_band_eV": 0.0}, "measured": ["Measured on GeS (orthorhombic layered, Pnma): hole mass 2.44 m_e (along c, 77 K, ARPES).", "Measured on GeS (orthorhombic layered, Pnma): hole mass 1.59 m_e (along b, 77 K, ARPES)."], "structure": {"cell": {"a": 5.537, "c": 5.445}, "sites": [["Ge", "4f", 0.2204, 0.2204, 0], ["S", "4g", 0.2288, 0.7712, 0]], "relaxed_in": "r²SCAN", "starting_structure": "a calculated one from the Alexandria database"}, "ground_state": {"method": "r²SCAN", "program": "dft", "energy_above_hull_meV_per_atom": 146, "magnetic_order": "none"}, "notes_on_the_results": {"notes": ["Two bands meet at the conduction bottom, to within 5 meV.", "Two bands meet at the valence top, to within 5 meV.", "The gap of these bands, 0.21 eV, is well under HSE06's with spin–orbit coupling, 0.43, so a light band's mass is probably too light.", "The remaining notes are on the crystal's structure and ground state.", "Another structure of this formula, a measured one (COD 2107064) in space group Pnma, whose strongest bonds, judged by their lengths, form layers, lies 101 meV per atom below the crystal.", "In r²SCAN, a gap as narrow as this crystal's is often half the real one, or less."], "on_the_method": {"known_error": "These bands' gap is far from HSE06's, which our tests don't cover, and a light band's mass can then be off by a factor of two or more."}}, "run_times": {"this_property": ["r²SCAN single point with band energies, 2 runs (8 atoms, 128 k-points): 7 s (bands at 45 k-points) and 10 s (bands at 131 k-points) on 4 vCPUs (AMD EPYC).", "r²SCAN single point with band energies, 4 runs (8 atoms, 128 k-points): from 5 s (bands at 232 k-points) to 8 s (bands at 320 k-points) on 16 vCPUs (AMD EPYC), summing to 27 s.", "BoltzTraP2, band interpolation and Boltzmann transport (8 atoms, 6 bands, 554 irreducible k-points): 15 s on 4 vCPUs (AMD EPYC).", "Together these used 9.3 vCPU-minutes."]}}